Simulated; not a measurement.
{"formula": "K2SrZrTe4", "space_group": "P2/m", "property": "relaxed structure and formation energy", "method": {"name": "r²SCAN+rVV10", "program": "dft"}, "notes": ["A learned potential took the relaxation's first steps, and DFT finished it. No distortion of lower symmetry was looked for, except any that an order of spins or orbitals brings, so the crystal may be unstable against one.", "The values with spin–orbit coupling rest on a further run, with no atom moved. All the others leave it out.", "The hull is built from a list of measured and predicted phases of these elements, in the same method. Most of those were relaxed by a learned potential and then loosely by DFT, which in a few left the potential's cell as it was.", "In our tests the cohesive energies of 22 transition metals missed by 0.4 eV per atom on average, and a compound carries its elements' errors in proportion.", "A label such as K1 counts that element's sites, in the structure's order.", "Our list of phases has no other structure of this formula, so none was compared.", "Its two gaps alone don't show whether spin–orbit coupling has inverted the bands.", "With spin–orbit coupling a gap in r²SCAN+rVV10 is usually too narrow, unless the bands are inverted, so it needn't be nearer the real one than the gap without."], "caution": "Some of these results are doubtful; see the notes after them.", "values": {"formation_energy_eV_per_atom": -1.393, "energy_above_hull_meV_per_atom": 28, "cohesive_energy_eV_per_atom": 3.87, "band_gap_eV": 0.48, "gap_is_direct": true, "least_direct_gap_eV": 0.48, "density_g_per_cm3": 4.49, "volume_Å3_per_atom": 35.48, "magnetic_order": "none", "formation_energy_with_spin_orbit_eV_per_atom": -1.387, "band_gap_with_spin_orbit_eV": 0.31, "least_direct_gap_with_spin_orbit_eV": 0.31, "dimensions_of_bonding": 3, "is_polar": false, "nearest_neighbours_Å": {"Zr–Te": 2.92, "Sr–Te": 3.24, "K–Te": 3.38}, "neighbours": {"K1": "6 Te (4 at 3.62 and 2 at 3.67 Å) [KTe₆ octahedron, angles 76 to 104°]", "K2": "6 Te (2 at 3.38 and 4 at 3.39 Å) [KTe₆ octahedron, angles 76 to 104°]", "Sr": "6 Te (4 at 3.24 and 2 at 3.26 Å) [SrTe₆ octahedron, angles 81 to 99°]", "Zr": "6 Te (2 at 2.92 and 4 at 3.00 Å) [ZrTe₆ octahedron, angles 85 to 95°]", "Te1": "1 Zr at 2.92 Å, 2 Sr at 3.24 Å and 3 K (2 at 3.39 and 1 at 3.67 Å)", "Te2": "2 Zr at 3.00 Å, 1 Sr at 3.26 Å and 3 K (1 at 3.38 and 2 at 3.62 Å)"}, "lowest_mixture_of_other_formulas": [{"formula": "K2ZrTe3", "space_group": "P2_1/m", "share_of_atoms": 0.75, "formation_energy_eV_per_atom": -1.216, "structure_is_from": "OQMD"}, {"formula": "SrTe", "space_group": "Fm-3m", "share_of_atoms": 0.25, "formation_energy_eV_per_atom": -2.04, "structure_is_from": "the Materials Project"}], "energy_above_that_mixture_meV_per_atom": 28}, "structure": {"cell": {"a": 7.933, "b": 4.433, "c": 8.44, "beta": 106.98}, "sites": [["K", "1a", 0, 0, 0], ["K", "1e", 0.5, 0.5, 0], ["Sr", "1f", 0, 0.5, 0.5], ["Zr", "1g", 0.5, 0, 0.5], ["Te", "2m", 0.2705, 0, 0.7144], ["Te", "2n", 0.2902, 0.5, 0.2953]], "relaxed_in": "r²SCAN+rVV10", "before_relaxation": {"source": "a calculated one from the Alexandria database", "space_group": "P2/m", "cell": {"a": 8.008, "b": 4.475, "c": 8.58, "beta": 106.87}, "sites": [["K", "1a", 0, 0, 0], ["K", "1e", 0.5, 0.5, 0], ["Sr", "1f", 0, 0.5, 0.5], ["Zr", "1g", 0.5, 0, 0.5], ["Te", "2m", 0.2708, 0, 0.7115], ["Te", "2n", 0.2923, 0.5, 0.2985]]}}, "notes_on_the_results": {"notes": ["With a gap as narrow as this crystal's, r²SCAN+rVV10 can put the wrong valley lowest, as it does in Ge.", "Through its 6 Te, Sr shares edges with 2 Sr and 4 Zr. Through its 6 Te, Zr shares edges with 4 Sr and 2 Zr. That count leaves out K.", "The formation energy is relative to bcc K, fcc Sr (ferromagnetic in r²SCAN+rVV10, unlike the real metal; the moments lower that metal by about 8 meV per Sr atom), ω-Zr (lower in r²SCAN+rVV10 than its usual form) and trigonal Te.", "No moments survive from a start with parallel spins.", "The band gap is direct, at Γ.", "In r²SCAN+rVV10, a gap as narrow as this crystal's is often half the real one, or less."], "on_the_method": {"known_error": "On compounds with a large volume per atom in our tests, it missed measured formation enthalpies by 0.06 eV per atom and volumes by 1.7% on average. Its competing phases and elements may have used any of our builds. Put on one zero, their energies agreed within 0.13 meV per atom in nine of ten, but about one magnetic run in fifty ended in another state."}}, "run_times": {"relaxation_and_ground_state": ["The learned potential PET-MAD, first guess at the structure, which DFT may not use (8 atoms): 10 s on 4 vCPUs (Intel Xeon).", "r²SCAN+rVV10 single point, 2 runs (8 atoms): 7 s (48 k-points) and 11 s (32 k-points, spin-polarised) on 4 vCPUs (Intel Xeon).", "r²SCAN+rVV10 single point (8 atoms, 192 k-points): 10 s on 16 vCPUs (Intel Xeon).", "r²SCAN+rVV10 relaxation, 2 runs (8 atoms): 10 s (140 k-points, 4 steps) and 11 s (72 k-points, 6 steps) on 16 vCPUs (Intel Xeon).", "r²SCAN+rVV10 single point with band energies (8 atoms, 80 k-points, bands at 137 k-points): 20 s on 16 vCPUs (Intel Xeon).", "r²SCAN+rVV10 single point with band energies (8 atoms, 80 k-points, bands at 5 k-points): 9 s on 4 vCPUs (Intel Xeon).", "r²SCAN+rVV10+SOC single point with band energies, 2 runs (8 atoms, 48 k-points): 8 s (bands at 12 k-points) and 9 s (with a search for the band edges over many further k-points) on 16 vCPUs (Intel Xeon).", "Together these used 21 vCPU-minutes."]}}